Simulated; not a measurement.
{"formula": "NaBF4", "space_group": "Cmcm", "property": "large polarons", "method": {"name": "r²SCAN, by Fröhlich's model and Feynman's solution of it, from the band masses, the Born charges and the vibrations at Γ", "program": "dft", "known_error": "In our tests on six simple semiconductors and halides, the electrons' coupling lay within 20% of the value that follows from measurements in five (listed by Devreese, arXiv:cond-mat/0004497) and was half of it in CuCl (whose measured phonon we took from memory), and holes, edges of d or f bands and compounds of Pb, Bi or Po weren't tested."}, "notes": ["Masses are in electron masses, at the polar phonons' energy from each band edge, and α is the Fröhlich coupling. The model leaves out short-range forces, which can trap a carrier whatever its α.", "Here k is in the reciprocal vectors of the cell that is given.", "The remaining notes are on the crystal's structure and ground state.", "The gap of a halide in r²SCAN is typically 25 to 35% too narrow, by our tests."], "caution": "Some of these results are doubtful; see the notes after them.", "values": {"electron_frohlich_coupling": 4.6, "electron_polaron_binding_meV": 245, "electron_polaron_mass_m_e": 2.0, "hole_frohlich_coupling": null, "hole_polaron_binding_meV": null, "hole_polaron_mass_m_e": null, "mean_longitudinal_polar_phonon_meV": 50}, "structure": {"cell": {"a": 6.772, "b": 6.082, "c": 6.77}, "sites": [["Na", "4c", 0, 0.1481, 0.25], ["B", "4c", 0, 0.6515, 0.25], ["F", "8f", 0, 0.213, 0.5824], ["F", "8g", 0.1679, 0.5174, 0.25]], "relaxed_in": "r²SCAN", "starting_structure": "a measured one from the Crystallography Open Database"}, "ground_state": {"method": "r²SCAN", "program": "dft", "energy_above_hull_meV_per_atom": 0, "magnetic_order": "none"}, "notes_on_the_results": {"notes": ["ε∞ is 1.75 and ε₀ is 4.09, and 1/ε∞ − 1/ε₀, as a mean over directions, is 0.325. The longitudinal polar modes that screen most lie between 28 and 145 meV. One mean stands for them only roughly.", "Electrons, at Γ: the conductivity mass is 0.63, and α uses ⟨√m⟩² = 0.63. Summed over the polar modes, α is 4.60, and with a mean phonon of 50 meV the length √(ħ/2mω) is 11.0 Å. The polaron is bound by 245 meV, and its mass is 2.0.", "Holes, at the zone-boundary point k = (1, 0, 0): the conductivity mass is 6.7, and α uses ⟨√m⟩² = 7.9. Summed over the polar modes, α is 15.91, and with a mean phonon of 51 meV the length √(ħ/2mω) is 3.1 Å. The polaron is bound by 1500 meV, and its mass is 17000. With the band's anisotropy, the coupling is taken to add to the polaron's mass as α = 19.51 would in a round band. By direction and band, the masses run from about 3.5 to 22 or more, so one mass stands for them only roughly. The polaron's binding and mass are unsure, since so strongly coupled a carrier may well trap itself and hop, which a large polaron's model doesn't describe. None of these numbers for the holes counts as a value, since in r²SCAN another valley at the zone-boundary point k = (0.5, 0.5, 0), or a flat stretch of the band, lies within 0.05 eV of their edge, and the model leaves that out."]}, "run_times": {"this_property": ["r²SCAN DFPT Γ-point phonons, permittivity and Born charges with their ground state (12 atoms, 72 k-points, further k-points of its own for the field's response): 19 s on 16 vCPUs (AMD EPYC).", "r²SCAN single point with band energies, 5 runs (12 atoms, 72 k-points): from 6 s (bands at 20 k-points) to 9 s (bands at 56 k-points) on 4 vCPUs (AMD EPYC), summing to 37 s.", "Together these used 7.5 vCPU-minutes."]}}